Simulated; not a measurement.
{"formula": "ScFe4B4", "space_group": "P4_2/n", "property": "Bader charges", "method": {"name": "r²SCAN, with Bader's analysis of the density", "program": "our DFT code", "known_error": "In our tests on over 100 crystals, our DFT code's and VASP's mean charges of an element differed by 0.01 e in the median, and by about 0.3 e at most, in perchlorates, where our DFT code's match a calculation with all the electrons."}, "notes": ["A Bader charge is not an oxidation state: in a salt it's usually smaller, and in an alloy it also counts how the atoms share the space.", "Our own script averages the atoms' charges, and gives any maximum of the density on a bond between two like atoms of a non-metal or metalloid to those atoms.", "Electrons between the atoms, as in an electride, count as an atom's unless the density has a maximum there.", "The remaining notes are on the crystal's structure and ground state.", "r²SCAN puts the magnetic metals Cr, Fe and Co too low in energy beside many of their compounds, so one that has been made can seem unstable, most of all where that element is among its competing phases.", "r²SCAN can give a metal moments that are too large, or that the real one lacks, and can choose the wrong order."], "values": {"mean_charges_e": {"Sc": 1.69, "Fe": 0.23, "B": -0.65}, "mean_basin_volumes_Å3": {"Sc": 10.8, "Fe": 10.4, "B": 9.5}}, "structure": {"origin_choice": 2, "cell": {"a": 6.82, "c": 3.89}, "sites": [["Sc", "2a", 0.25, 0.25, 0.25], ["Fe", "8g", 0.1174, 0.6262, 0.1309], ["B", "8g", 0.0603, 0.9226, 0.1367]], "relaxed_in": "r²SCAN", "starting_structure": "a calculated one from the Alexandria database"}, "ground_state": {"method": "r²SCAN", "program": "our DFT code", "energy_above_hull_meV_per_atom": 131, "magnetic_order": "antiferromagnetic"}, "run_times": {"this_property": ["Our DFT code, r²SCAN single point with Bader charges (36 atoms, 256 k-points, spin-polarised): 85 s on 16 vCPUs (AMD EPYC)."]}}